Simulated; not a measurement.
{"formula": "VFe2Co", "space_group": "P4/mmm", "property": "plasma frequency and Fermi velocity", "method": {"name": "r²SCAN", "program": "The DFT code and BoltzTraP2 26.3.1", "known_error": "In our tests on 28 metals, its plasma frequencies missed the measured ones by 13% in the median and were mostly too high, most of all in the magnets Fe and FeSn, at 1.7 and 2.6 times the measured."}, "notes": ["BoltzTraP2 interpolated the bands from 384 irreducible k-points. The sums over the Fermi surface are at 300 K, without spin–orbit coupling. The plasma frequency is Drude's, unscreened. All electrons are taken to have one mean free path λ, which isn't calculated. Correlations that make electrons heavier are left out.", "These are the figures of the magnetic order that is given, and can change much with that order.", "The remaining notes are on the crystal's structure and ground state.", "r²SCAN puts the magnetic metals Cr, Fe and Co too low in energy beside many of their compounds, so one that has been made can seem unstable, most of all where that element is among its competing phases.", "r²SCAN can give a metal moments that are too large, or that the real one lacks, and can choose the wrong order."], "caution": "The crystal's structure or ground state is in some doubt; see the notes after the results.", "values": {"plasma_frequency_eV": 4.84, "rms_fermi_velocity_1e5_m_per_s": 3.31, "resistivity_times_mean_free_path_1e-16_ohm_m2": 7.7, "lowest_plasma_frequency_eV": 4.3, "highest_plasma_frequency_eV": 5.09, "resistivity_times_mean_free_path_along_best_axis_1e-16_ohm_m2": 7.24, "resistivity_times_mean_free_path_along_worst_axis_1e-16_ohm_m2": 8.81, "spin_polarisation_of_current_percent": 12}, "structure": {"cell": {"a": 4.049, "c": 2.924}, "sites": [["V", "1a", 0, 0, 0], ["Fe", "2e", 0, 0.5, 0.5], ["Co", "1c", 0.5, 0.5, 0]], "relaxed_in": "r²SCAN", "starting_structure": "a calculated one from the Alexandria database"}, "ground_state": {"method": "r²SCAN", "program": "dft", "energy_above_hull_meV_per_atom": 82, "magnetic_order": "ferrimagnetic"}, "notes_on_the_results": {"notes": ["The plasma frequency is 5.09 eV in the ab plane and 4.30 along c, with a root mean square of 4.84.", "The resistivity times λ is 7.24 × 10⁻¹⁶ Ω m² in the ab plane and 8.81 along c, with a harmonic mean of 7.70.", "The mean plasma frequency is 3.62 eV for the majority spin and 3.21 eV for the minority spin, which add in squares. In these sums the two spins have 0.35 and 0.62 states per eV and atom, with root-mean-square velocities of 4.11 and 2.76 × 10⁵ m/s. With one relaxation time, the current's spin polarisation is 12%, in favour of the majority spin.", "The remaining notes are on the crystal's structure and ground state.", "The crystal's relaxation moved far from the starting structure."]}, "run_times": {"this_property": ["r²SCAN single point with band energies (4 atoms, 4,320 k-points, bands at 150 k-points, spin-polarised): 25 s on 4 vCPUs (AMD EPYC).", "r²SCAN single point with band energies, 2 runs (4 atoms, 4,320 k-points, spin-polarised): 13 s (bands at 384 k-points) and 14 s (bands at 320 k-points) on 16 vCPUs (AMD EPYC).", "BoltzTraP2, band interpolation and Boltzmann transport, 2 runs (4 atoms, 13 bands): 9 s (150 irreducible k-points) and 10 s (384 irreducible k-points) on 4 vCPUs (Intel Xeon).", "Together these used 10 vCPU-minutes."]}}